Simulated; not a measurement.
{"formula": "Bi3TiNbO9", "space_group": "P2_1", "property": "band gap under pressure", "method": {"name": "r²SCAN, from cells of slightly less and more volume with the shape and atoms relaxed, at 0 K", "program": "dft", "known_error": "In our tests of r²SCAN on nine mostly stiff crystals without moments, the gap's dE/d ln V was on average 1.0 eV from the measured one and its dE/dP 7 meV per GPa, though a soft crystal's error per GPa can be many times that."}, "notes": ["The slopes leave out spin–orbit coupling, which can change them.", "The remaining notes are on the crystal's structure and ground state.", "With spin–orbit coupling a gap in r²SCAN is usually too narrow, so it needn't be nearer the real one than the gap without."], "caution": "Some of these results are doubtful; see the notes after them.", "structure": {"cell": {"a": 5.398, "b": 5.459, "c": 12.936, "beta": 101.56}, "sites": [["Bi", "2a", 0.0239, -0.0077, 0.1], ["Bi", "2a", 0.2587, 1, 0.4989], ["Bi", "2a", 0.43, 0.9779, 0.8978], ["Ti", "2a", 0.333, 0.5506, 0.6745], ["Nb", "2a", 0.1662, 0.5527, 0.3247], ["O", "2a", 0.0331, 0.5564, 0.1819], ["O", "2a", 0.0304, 0.7925, 0.6309], ["O", "2a", 0.0959, 0.2942, 0.6327], ["O", "2a", 0.2386, 0.7611, -0.0006], ["O", "2a", 0.2602, 0.2611, -0.0001], ["O", "2a", 0.3257, 0.5961, 0.4998], ["O", "2a", 0.3404, 0.5723, 0.8134], ["O", "2a", 0.3676, 0.8733, 0.33], ["O", "2a", 0.4708, 0.3715, 0.3302]], "relaxed_in": "r²SCAN", "starting_structure": "a calculated one from the Materials Project"}, "values": {"gap_slope_with_pressure_meV_per_GPa": null, "gap_slope_with_log_volume_eV": null, "least_direct_gap_slope_with_log_volume_eV": null, "hydrostatic_bulk_modulus_GPa": 74.1}, "ground_state": {"method": "r²SCAN", "program": "dft", "energy_above_hull_meV_per_atom": 0, "band_gap_eV": 2.94, "band_gap_with_spin_orbit_eV": 2.74, "magnetic_order": "none"}, "notes_on_the_results": {"notes": ["With 2% less and more volume (steps of 0.02 in ln V), and the shape and atoms relaxed, the pressure changes by +1.60 and −1.37 GPa, which is a bulk modulus of 74.1 GPa. Each 1% of volume changes a by 0.26%, b by 0.40% and c by 0.33%, and the angles too.", "The r²SCAN gap changes by −22 meV when squeezed and by +34 meV when stretched. Those make no single slope. The squeezed side alone gives a dE/d ln V of 1.09 eV and the stretched side 1.71, and neither counts as a result.", "The least direct gap changes by −4 meV when squeezed and by +16 meV when stretched. Those make no single slope. The squeezed side alone gives a dE/d ln V of 0.20 eV and the stretched side 0.82, and neither counts as a result.", "The remaining notes are on the crystal's structure and ground state.", "Without spin–orbit coupling, a wide gap in r²SCAN of an oxide of Bi is typically within about 10% of the measured edge of absorption."]}, "run_times": {"this_property": ["r²SCAN relaxation in a fixed cell, 9 runs (28 atoms, 112 k-points): from 57 s (4 steps) to 2.3 min (10 steps) on 16 vCPUs (AMD EPYC), summing to 14 min.", "r²SCAN single point with band energies, 3 runs (28 atoms, 30 k-points, bands at 43 k-points): 21 to 23 s each on 16 vCPUs (AMD EPYC), summing to 66 s.", "Together these used 4.1 vCPU-hours."]}}